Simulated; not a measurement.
{"formula": "Cd2Si2As3P", "space_group": "C2", "property": "Raman spectrum", "method": {"name": "harmonic modes at Γ, from force constants, Born charges and Raman tensors by perturbation theory in r²SCAN, with Placzek's formula for a powder's areas at 532 nm and 300 K, off resonance", "program": "The DFT code, with our own scripts for the modes, their symmetries and their areas", "known_error": "In our tests on 40 insulators, half of 110 measured Raman lines were met within 1.4%, and nine in ten within 7%."}, "notes": ["Strongest means of largest area. Widths aren't calculated, and a narrow line may stand taller.", "Stability away from Γ wasn't calculated.", "The remaining notes are on the crystal's structure and ground state.", "The gap in r²SCAN is typically 20 to 30% too narrow, by our tests."], "caution": "Some of these results are doubtful; see the notes after them.", "values": {"lines_allowed_by_symmetry": 21, "strongest_line_cm-1": null, "strongest_line_percent_of_area": null, "strongest_line_efficiency_1e-9_per_cm_per_sr": null, "total_efficiency_1e-9_per_cm_per_sr": null, "lines": [{"frequency_cm-1": 55, "symmetry": "A", "area_percent_of_strongest": null, "kinetic_energy_and_motion": "Cd 68%, As 28%"}, {"frequency_cm-1": 79, "symmetry": "A", "area_percent_of_strongest": null, "kinetic_energy_and_motion": "Cd 86%"}, {"frequency_cm-1": 88, "symmetry": "B", "area_percent_of_strongest": null, "kinetic_energy_and_motion": "Cd 43%, As 35%, Si 19%"}, {"frequency_cm-1": 119, "symmetry": "A", "area_percent_of_strongest": null, "kinetic_energy_and_motion": "As 51%, Cd 34%, Si 16%"}, {"frequency_cm-1": 129, "symmetry": "B", "area_percent_of_strongest": null, "kinetic_energy_and_motion": "Cd 38%, As 30%, Si 20%"}, {"frequency_cm-1": 206, "symmetry": "A", "area_percent_of_strongest": null, "kinetic_energy_and_motion": "As 86%"}, {"frequency_cm-1": 271, "symmetry": "A", "area_percent_of_strongest": null, "kinetic_energy_and_motion": "P 54%, Si 24%, As 15%"}, {"frequency_cm-1": 369, "symmetry": "B", "area_percent_of_strongest": null, "kinetic_energy_and_motion": "Si 75%, As 24%; stretches Si–As"}, {"frequency_cm-1": 426, "symmetry": "A", "area_percent_of_strongest": null, "kinetic_energy_and_motion": "Si 66%, P 31%; stretches Si–P"}, {"frequency_cm-1": 452, "symmetry": "B", "area_percent_of_strongest": null, "kinetic_energy_and_motion": "P 50%, Si 49%; stretches Si–P"}], "other_lines_cm-1": [56, 184, 186, 187, 197, 199, 258, 278, 376, 384, 387], "optical_modes_by_where_symmetry_allows_them": {"Raman and infrared": "10A + 11B"}, "mean_electronic_permittivity": 10.92}, "structure": {"cell": {"a": 12.241, "b": 5.881, "c": 5.842, "beta": 117.92}, "sites": [["Cd", "4c", 0.1211, 0, 0.8629], ["Si", "4c", 0.123, 0.5133, 0.3782], ["As", "2a", 0, 0.3008, 0], ["As", "4c", 0.2497, 0.7608, 0.2889], ["P", "2b", 0, 0.7117, 0.5]], "relaxed_in": "r²SCAN", "starting_structure": "a calculated one from the Open Quantum Materials Database"}, "ground_state": {"method": "r²SCAN", "program": "dft", "energy_above_hull_meV_per_atom": 3, "magnetic_order": "none"}, "notes_on_the_results": {"notes": ["Of the 21 lines, 10 are described in full.", "The program's own bound on the numerical error of the Raman tensors, in r²SCAN, stayed over a quarter of their largest entry on the meshes that were tried. That happens where the bands are light and the gap is narrow, and here the gap on the k-mesh is about 1.4 eV. So the lines' areas are unsettled, and nothing that rests on them counts as a value.", "By the unsettled areas, the line of largest area, at 271 cm⁻¹ and of symmetry A, has an efficiency of 641 × 10⁻⁹ per cm and steradian, and 20% of the area of all the transverse lines. Together, they have 3263 in the same unit.", "The line at 88 cm⁻¹ is 86% as strong as the strongest, so a small error could make them change places.", "The Raman tensors hadn't settled with the k-points and the real-space grids. The DFT code bounds their error by 71% of the largest entry, and a strength goes as their square.", "With a least direct gap of only 1.38 eV in r²SCAN, the Raman strengths are rough, and in our test a gap of 1.2 eV gave ZnO the wrong strongest line. They grow fast as a gap narrows, so any error in the gap shows in them, and a laser of 2.33 eV that is near the real gap, or above it, gives other strengths, by resonance.", "Polar modes are given at their transverse frequencies, with only the Raman area that is scattered near those. Their longitudinal and oblique waves scatter at other frequencies, up to 467 cm⁻¹, and are left out of the lines, the total and the shares."]}, "run_times": {"this_property": ["r²SCAN DFPT Γ-point phonons, permittivity and Born charges with their ground state (8 atoms, 135 k-points, 320-point k-mesh for the field's response in a reduced basis): 6.2 min on 16 vCPUs (AMD EPYC).", "r²SCAN DFPT Raman tensors and χ⁽²⁾ with their ground state, 2 runs (8 atoms, 8×8×8 k-mesh for the field's response in a reduced basis): 20 min (4×4×4 k-mesh) and 36 min (6×6×6 k-mesh) on 16 vCPUs (AMD EPYC).", "Together these used 16 vCPU-hours."]}}